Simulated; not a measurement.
{"step": "Mo((CH3)3CN)(N(CH3)2)* → Mo(N(CH3)2)* + (CH3)3CN*", "face": "Mo(321)", "about": "Part of a network of reactions for the thermal atomic layer deposition of Mo on itself. The slab was cut from the crystal at rev-vdW-DF2's lattice (a = 3.149 Å), and is 8.2 Å thick, with its lowest 45% of atoms held. It has narrow (110) terraces, between close-packed steps. In rev-vdW-DF2's tests of this slab with Cl, CO and an adatom, a finer k-mesh than the energies' moved an energy of adsorption by up to 0.02 eV (0.9%), a wider cell (where the site was the same) by 0.010 eV (0.5%), and more held layers by 0.007 eV (0.4%), where the percentages are of those energies' mean size.", "method": "Plane-wave PAW DFT in our DFT code. rev-vdW-DF2 made the structures and vibrations, from starts that learned potentials proposed, and r²SCAN+rVV10, optB88-vdW and RPBE are single points on those structures. optB88-vdW is close kin to rev-vdW-DF2, so their agreement shows little, and RPBE has no dispersion, so it binds large fragments too weakly. A star marks what is adsorbed. Each fragment is alone in its cell on a clean face, where a film that grows is crowded and rough. Energies are electronic, with no zero-point energy unless they say so. The slab is Mo66, with its lowest 30 atoms held, in a cell of 1.11 nm² by 27.5 Å, with a dipole correction. Its k-mesh is 2×2 shifted for structures and 3×3 for energies, which are extrapolated from a Gaussian smearing of 0.2 eV. Each energy had a search for lower electronic states. rev-vdW-DF2's also tested for a magnet, and the other methods have spin only where it found one. Wavenumbers are with the slab held still, so by the reduced mass the stretch of a bond to one of its atoms is too low, by up to about half where that atom is much the lighter. Reactants and products are each at their lowest found, and apart, from runs that aren't among those timed here. Atoms count as bonded within 1.22 times the sum of their covalent radii plus 0.1 Å, and hollows of different stacking aren't told apart.", "search": "The learned potential PET-MAD began 18 scans and 40 guesses with the bonds half made, and refined the lowest, which it also tried at 24 other places. Another learned potential climbed from 32 copies of the lowest tops. DFT tried 3 of the lowest paths, and a lower one may exist. Moves between sites and conformers are taken to be faster than the step. One calculator jumped between all these structures, which is the likely cause of any warning on its trajectory's energy.", "known_errors": ["Against 15 barriers of small molecules on Ru, Rh, Ir and NiAl, derived from measurements (three are those of functionals that match molecular beams, one of them RPBE), the mean absolute error was 0.41 eV (46% of the mean size) in rev-vdW-DF2, 0.50 (55%) in r²SCAN+rVV10, 0.35 (39%) in optB88-vdW and 0.16 (18%) in RPBE. On average rev-vdW-DF2 put the 7 from the gas 0.56 eV (77%) too low, the 5 splittings on the surface 0.29 eV (31%) too low and the 3 recombinations 0.28 eV (22%) too high. In rev-vdW-DF2, 29 differences between them of over 0.2 eV (0.87 on average) were 58% off, and 86% had the right sign. So rev-vdW-DF2 missed our pass mark (0.2 eV and 25%, with differences under 50% off and 85% right in sign). RPBE met it. Trends between faces are barely tested. No measured case had a halogen, a precursor or a large ligand, or was on Mo or a silicide.", "In all 26 whole reactions that were checked against tabulated enthalpies (of metal halides, carbonyls and RuO₄), all four methods put the way from the gaseous precursor to the film too far uphill, by a mean 1.6 to 1.9 eV a molecule (47% to 57% of the mean size). Their spread doesn't show this error, and how it's shared among the steps is unknown.", "A random 162 steps were searched again on PET-MAD alone, about three times as hard and from another seed. In rev-vdW-DF2 its top was over 0.1 eV lower (about 14% of a typical barrier) in 24, and that much higher in 11. Only 10 of the lower ones were converged saddles that lead to the products, and those were at most 0.5 eV lower.", "As a test of the program alone, VASP made r²SCAN+rVV10 single points on the same structures for 1099 steps of smaller fragments without spin. Its barriers differed from our DFT code's by a mean 0.004 eV (0.6% of their mean size), and by at most 0.03."], "outcome": "The top is a saddle that was converged on DFT's forces, with a negative curvature along its mode. DFT relaxations from its two sides gave the structures before and after it. Those could stop at 0.05 eV/Å, so either may be a shelf and no true minimum.", "top_above_the_reactants_eV": {"rev-vdW-DF2": 0.65, "r²SCAN+rVV10": 0.77, "optB88-vdW": 0.56, "RPBE": 0.58, "range": "0.21 eV, 33% of their mean size (0.21 eV without RPBE)"}, "reaction_energy_eV": {"rev-vdW-DF2": 0.09, "r²SCAN+rVV10": 0.13, "optB88-vdW": 0.05, "RPBE": -0.18, "range": "0.31 eV, 276% of their mean size (0.08 eV without RPBE)", "signs": "differ, but only by RPBE's"}, "rates": {"about": "By transition-state theory, at kT/h over the highest in free energy of the top and the two sides, with no tunnelling, diffusion or count of equivalent paths. Where two fragments meet, a constant is per site, and is to be multiplied by both coverages. The adsorbate's atoms vibrate harmonically on a rigid slab, with imaginary modes and those under 50 cm⁻¹ raised to that, which understates the entropy of what is loosely bound.", "°C": [200, 300, 400], "forward": {"rev-vdW-DF2_zero_point_change_to_the_top_eV": 0.0, "rev-vdW-DF2_prefactor_over_the_top_at_300_°C_per_s": "9.1e+12", "log10_rate_constant_per_s": {"rev-vdW-DF2": [6.0, 7.3, 8.2], "r²SCAN+rVV10": [4.7, 6.2, 7.2], "optB88-vdW": [7.0, 8.1, 8.8], "RPBE": [6.8, 7.9, 8.7], "range": [2.3, 1.9, 1.6], "range_without_RPBE": [2.3, 1.9, 1.6]}}, "backward": {"rev-vdW-DF2_zero_point_change_to_the_top_eV": -0.02, "rev-vdW-DF2_prefactor_over_the_top_at_300_°C_per_s": "1.1e+12", "log10_rate_constant_per_s": {"rev-vdW-DF2": [6.4, 7.4, 8.1], "r²SCAN+rVV10": [5.5, 6.7, 7.5], "optB88-vdW": [7.0, 7.9, 8.5], "RPBE": [4.2, 5.6, 6.6], "range": [2.8, 2.3, 1.9], "range_without_RPBE": [1.5, 1.2, 1.0]}}}, "in_rev-vdW-DF2": {"apart": {"Mo((CH3)3CN)(N(CH3)2)*": "Mo to 6 Mo; N to 3 Mo; N to 1 Mo", "Mo(N(CH3)2)*": "Mo to 6 Mo; N to 1 Mo", "(CH3)3CN*": "N to 3 Mo"}, "along_the_path": {"before": {"eV_against_the_top_on_the_structures_mesh": -0.09, "parting_Mo1–N15_Å": 2.19, "bonded": "Mo to 6 Mo; N to 2 Mo; N to 1 Mo"}, "top": {"eV_against_the_top_on_the_structures_mesh": 0.0, "parting_Mo1–N15_Å": 2.6, "bonded": "Mo to 6 Mo; N to 2 Mo; N to 1 Mo"}, "after": {"eV_against_the_top_on_the_structures_mesh": -0.33, "parting_Mo1–N15_Å": 3.55, "bonded": "Mo to 6 Mo; N to 2 Mo; N to 1 Mo"}}, "at_the_top": {"bonds_to_the_slab_Å": {"Mo1–Mo(s)": [2.53, 2.55, 2.65, 2.98, 3.02, 3.21], "N15–Mo(s)": [2.02, 2.1], "N20–Mo(s)": [2.24]}, "own_bonds_Å": {"C2–C6": 1.54, "C6–C7": 1.54, "C6–C11": 1.53, "Mo1–N15": 2.6, "C6–N15": 1.48, "Mo1–N20": 2.15, "C16–N20": 1.47, "N20–C21": 1.48}, "bader_charge_e": -1.05, "bader_charges_e": {"Mo1": 0.42, "C2": 0.01, "C6": 0.36, "C7": 0.01, "C11": 0.01, "N15": -1.2, "C16": 0.29, "N20": -1.09, "C21": 0.28}, "work_function_eV": {"clean": 4.45, "with_it": 3.6}, "d_band_centre_of_the_bonded_atoms_when_clean_eV": -0.19, "largest_move_of_a_slab_atom_Å": 0.23, "wavenumbers_cm-1": "97i 38 56 75 92 109 119 153 161 180 203 217 234 238 261 264 276 284 300 340 361 395 449 483 486 526 762 884 887 889 921 933 994 998 1007 1055 1093 1102 1151 1173 1183 1196 1333 1338 1361 1365 1383 1396 1398 1407 1411 1417 1420 1424 1433 1439 1442 2836 2838 2843 2887 2891 2901 2908 2917 2922 2958 2969 2976 3000 3005 3010", "structure_Å": "Mo1 0.00 0.00 0.80; C2 2.14 -2.00 3.03; H3 2.83 -2.67 2.50; H4 2.28 -0.99 2.62; H5 2.40 -1.99 4.10; C6 0.68 -2.47 2.84; C7 0.52 -3.90 3.41; H8 1.19 -4.60 2.88; H9 0.77 -3.92 4.48; H10 -0.52 -4.25 3.27; C11 -0.27 -1.53 3.57; H12 -1.32 -1.82 3.42; H13 -0.06 -1.51 4.66; H14 -0.16 -0.48 3.22; N15 0.38 -2.51 1.40; C16 -1.74 2.18 2.20; H17 -1.83 1.61 3.15; H18 -2.54 1.88 1.52; H19 -1.88 3.26 2.43; N20 -0.42 1.96 1.58; C21 0.60 2.36 2.57; H22 0.42 1.86 3.54; H23 0.56 3.46 2.74; H24 1.61 2.10 2.21; Mo(s) -1.08 0.32 -1.46; Mo(s) 0.96 -1.57 -1.54; Mo(s) -0.11 2.71 -0.51; Mo(s) 1.89 0.81 -0.70; Mo(s) -1.15 -2.27 0.09; Mo(s) -3.07 -0.51 0.04; Mo(s) 0.92 -4.06 0.10"}}, "doubts": ["Some of these results are doubtful; see the notes after them."], "notes_on_the_results": {"doubts": ["Mo((CH3)3CN)(N(CH3)2)* has a ligand that touches its Mo only by another atom than the usual N, which is 3.60 Å away."]}, "run_times": ["a search for a fragment's poses with the learned potential PET-MAD (90 atoms): 854 s on 16 vCPUs (Intel Xeon).", "a search for a step's saddles with the learned potential PET-MAD (90 atoms): 988 s on 16 vCPUs (AMD EPYC).", "rev-vdW-DF2 search for a saddle and its ends in our DFT code, with the learned potential PET-MAD choosing the steps, 2 runs (90 atoms): 560 to 594 s each on 16 vCPUs (AMD EPYC).", "rev-vdW-DF2 relaxation of a slab in our DFT code (66 atoms): 29 s on 16 vCPUs (AMD EPYC).", "rev-vdW-DF2 single point on a slab in our DFT code, with a search for lower electronic states, 3 runs (66 to 90 atoms): 27 to 868 s each on 16 vCPUs (AMD EPYC, Intel Xeon).", "r²SCAN+rVV10 single point on a slab in our DFT code, with a search for lower electronic states, 2 runs (66 to 90 atoms): 185 to 332 s each on 16 vCPUs (AMD EPYC, Intel Xeon).", "optB88-vdW single point on a slab in our DFT code, with a search for lower electronic states, 2 runs (66 to 90 atoms): 40 to 156 s each on 16 vCPUs (AMD EPYC, Intel Xeon).", "RPBE single point on a slab in our DFT code, with a search for lower electronic states, 2 runs (66 to 90 atoms): 35 to 54 s each on 16 vCPUs (AMD EPYC).", "searches for saddles and their ends with a learned potential, and not DFT (90 atoms): 26 s on one shared H100.", "rev-vdW-DF2 force constants of an adsorbate by finite differences in our DFT code, 4 runs (90 atoms): 622 to 2,101 s each on 16 vCPUs (AMD EPYC, Intel Xeon)."]}